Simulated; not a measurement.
{"formula": "EuZn2P2", "space_group": "P-3m1", "property": "Mössbauer parameters", "of": {"nucleus": "151Eu"}, "method": {"name": "r²SCAN", "program": "dft", "known_error": "In our tests its isomer shifts missed 26 measured ones by 1.3 mm/s on average, of a range of 14."}, "notes": ["The parameters are for atoms at rest. Velocities are for the γ ray of 21.54 keV. The coupling is eQVzz, for the ground level's tabulated quadrupole moment Q of +903 mb (Stone, IAEA, INDC(NDS)-0833, 2021).", "The isomer shift is against EuF₃, from the density at the nucleus by a straight line that is fitted to the measured shifts of 26 sites. It spreads the shifts of Eu(II) about half as widely again as they are measured. For Eu(III) it has held only in oxides and a fluoride. Beside Cl and Br, r²SCAN left that ion partly divalent, and its shift 4 mm/s too low. We haven't compared this nucleus's calculated couplings with measured ones.", "Spin–orbit coupling is left out, which can move the gradients at and beside Eu. In our tests it moved some heavy elements' by next to nothing, and Bi's in Bi₂Se₃ by over half.", "The gradients are those of the magnetic state, whose order, uneven filling of the orbitals or slight distortion can give a site a gradient or an asymmetry that the structure's symmetry forbids.", "In a metal, Eu that is really trivalent or of intermediate valence can come out too nearly divalent, with a shift that is several mm/s too low.", "The remaining notes are on the crystal's structure and ground state.", "r²SCAN can make the volume of a compound of divalent Eu 5% too small.", "r²SCAN can choose the wrong magnetic order in a metal."], "caution": "The crystal's structure or ground state is in some doubt; see the notes after the results.", "structure": {"cell": {"a": 4.059, "c": 6.89}, "sites": [["Eu", "1a", 0, 0, 0], ["Zn", "2d", "1/3", "2/3", 0.3666], ["P", "2d", "1/3", "2/3", 0.7306]], "relaxed_in": "r²SCAN", "starting_structure": "a calculated one from the Materials Project"}, "values": {"sites": {"Eu": {"isomer_shift_mm_per_s": -10.0, "quadrupole_coupling_mm_per_s": -1.19, "Vzz_1e21_V_per_m2": -0.95, "asymmetry": 0, "Vzz_axis": "along c"}}}, "ground_state": {"method": "r²SCAN", "program": "dft", "energy_above_hull_meV_per_atom": 0, "magnetic_order": "ferromagnetic", "kind_of_order_is_decided_in_this_method": false}, "notes_on_the_results": {"notes": ["No hyperfine field is given, since in our tests at Eu and Gd its contact part was 3 to 8 times the whole measured field.", "The remaining notes are on the crystal's structure and ground state.", "The magnetic order is undecided, since the lowest states are too close to rank with confidence.", "r²SCAN puts europium's filled 4f states too high, which often closes a gap, and then makes its magnetic order unreliable. In that functional the crystal's electrons nearly fill whole bands, so the real one may well be a semiconductor."]}, "run_times": {"this_property": ["r²SCAN single point with electric field gradients, 2 runs (5 atoms, spin-polarised): 20 s (2,187 k-points) and 41 s (4,356 k-points) on 16 vCPUs (AMD EPYC)."]}}